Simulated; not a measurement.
{"formula": "Rb3NdBi2Se6", "space_group": "C2/m", "property": "Bader charges", "method": {"name": "r²SCAN+rVV10, with Bader's analysis of the density", "program": "our DFT code", "known_error": "In our tests on ten compounds of lanthanides with 4f in the core, our DFT code's charge on the lanthanide was 0.03 to 0.08 e higher than VASP's, and no other element's differed by more."}, "notes": ["A Bader charge is not an oxidation state: in a salt it's usually smaller, and in an alloy it also counts how the atoms share the space.", "Our own script averages the atoms' charges, and gives any maximum of the density on a bond between two like atoms of a non-metal or metalloid to those atoms.", "The values leave out spin–orbit coupling.", "The remaining notes are on the crystal's structure and ground state.", "Nd is calculated as trivalent, with its 4f electrons held in the core, so their moment and levels are left out. Its PAW file is pslibrary's, regenerated with an added f projector that was set by agreement with VASP.", "Without spin–orbit coupling, the gap in r²SCAN+rVV10 of a compound of Pb, Bi or Po can be far wider than the real one, as it is in PbTe and Bi₂Te₃.", "With spin–orbit coupling a gap in r²SCAN+rVV10 is usually too narrow, so it needn't be nearer the real one than the gap without.", "The ground state's values with spin–orbit coupling are our DFT code's without it, plus the changes that VASP finds in r²SCAN, since our DFT code can't add it with our PAW files that hold 4f electrons in the core."], "caution": "The crystal's structure or ground state is in some doubt; see the notes after the results.", "structure": {"cell": {"a": 7.464, "b": 12.932, "c": 8.299, "beta": 107.44}, "sites": [["Rb", "2a", 0, 0, 0], ["Rb", "4g", 0, 0.3328, 0], ["Nd", "2d", 0, 0.5, 0.5], ["Bi", "4h", 0, 0.1666, 0.5], ["Se", "4i", 0.2334, 0, 0.7047], ["Se", "8j", 0.2357, 0.3326, 0.7044]], "relaxed_in": "r²SCAN+rVV10", "starting_structure": "a calculated one from the Alexandria database"}, "values": {"mean_charges_e": {"Rb": 0.79, "Nd": 1.89, "Bi": 1.2, "Se": -1.11}, "mean_basin_volumes_Å3": {"Rb": 28.5, "Nd": 20.4, "Bi": 24.1, "Se": 38.0}}, "ground_state": {"method": "r²SCAN+rVV10", "program": "our DFT code", "energy_above_hull_meV_per_atom": 0, "magnetic_order_without_4f_moments": "none"}, "notes_on_the_results": {"notes": ["The remaining notes are on the crystal's structure and ground state.", "The ground state's band edges weren't searched for again with spin–orbit coupling, so its gap with that may be too wide."]}, "run_times": {"this_property": ["Our DFT code, r²SCAN+rVV10 single point with Bader charges (12 atoms, 100 k-points): 13 s on 16 vCPUs (AMD EPYC)."]}}